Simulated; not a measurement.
{"formula": "Cs2BaP2O7", "space_group": "P2_1/c", "property": "band gap", "method": {"name": "HSE06, without phonons or spin–orbit coupling, but for the values that name the coupling", "program": "dft"}, "values": {"band_gap_eV": 6.47, "gap_type": "direct", "valence_top_at": "Γ", "conduction_bottom_at": "Γ", "least_direct_gap_eV": 6.47, "band_gap_with_spin_orbit_eV": 6.47}, "structure": {"cell": {"a": 10.812, "b": 6.219, "c": 15.263, "beta": 118.6}, "sites": [["Cs", "4e", 0.0142, 0.2386, 0.146], ["Cs", "4e", 0.4625, 0.2227, 0.3233], ["Ba", "4e", 0.264, 0.2403, 0.5104], ["P", "4e", 0.1753, 0.7448, 0.1405], ["P", "4e", 0.3198, 0.7211, 0.3634], ["O", "4e", 0.0153, 0.7337, 0.0808], ["O", "4e", 0.2023, 0.6941, 0.7529], ["O", "4e", 0.2373, 0.5665, 0.6112], ["O", "4e", 0.2468, 0.5313, 0.1452], ["O", "4e", 0.2689, 0.4998, 0.3751], ["O", "4e", 0.3099, 0.6098, 0.9317], ["O", "4e", 0.4614, 0.7166, 0.3648]], "relaxed_in": "r²SCAN", "starting_structure": "a measured one from the Crystallography Open Database"}, "ground_state": {"method": "r²SCAN", "program": "dft", "energy_above_hull_meV_per_atom": 0, "band_gap_eV": 5.46, "magnetic_order": "none"}, "notes_on_the_results": {"notes": ["Spin–orbit coupling doesn't change the gap in r²SCAN on this structure, and so is taken not to change HSE06's."], "on_the_method": {"known_error": "In our tests on 19 crystals other than halides to which it gave over 6 eV, HSE06 missed the measured gap, mostly an edge of absorption, by 0.65 eV on average, and was usually too narrow."}}, "run_times": {"this_property": ["HSE06 single point with band energies (48 atoms, 9 k-points, bands at 7 k-points): 44 s on 32 vCPUs (AMD EPYC).", "r²SCAN+SOC single point with band energies (48 atoms, 12 k-points, with a search for the band edges over many further k-points): 51 s on 16 vCPUs (AMD EPYC).", "Together these used 37 vCPU-minutes.", "Of these, the runs added for a study of the band edges with spin–orbit coupling (methods run: r²SCAN+SOC) used 14 vCPU-minutes.", "A calculation may also rest on runs that weren't added for it."]}}